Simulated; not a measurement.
{"formula": "Zr2(PO4)2(SO4)", "space_group": "Cc", "property": "large polarons", "method": {"name": "r²SCAN, by Fröhlich's model and Feynman's solution of it, from the band masses, the Born charges and the vibrations at Γ", "program": "dft", "known_error": "In our tests on six simple semiconductors and halides, the electrons' coupling lay within 20% of the value that follows from measurements in five (listed by Devreese, arXiv:cond-mat/0004497) and was half of it in CuCl (whose measured phonon we took from memory), and holes, edges of d or f bands and compounds of Pb, Bi or Po weren't tested."}, "notes": ["Masses are in electron masses, at the polar phonons' energy from each band edge, and α is the Fröhlich coupling. The model leaves out short-range forces, which can trap a carrier whatever its α.", "Here k is in the reciprocal vectors of the cell that is given.", "The remaining notes are on the crystal's structure and ground state.", "The gap in r²SCAN is typically 20 to 30% too narrow, by our tests."], "values": {"electron_frohlich_coupling": null, "electron_polaron_binding_meV": null, "electron_polaron_mass_m_e": null, "hole_frohlich_coupling": 8.9, "hole_polaron_binding_meV": null, "hole_polaron_mass_m_e": null, "mean_longitudinal_polar_phonon_meV": 81}, "structure": {"cell": {"a": 15.466, "b": 8.898, "c": 9.216, "beta": 124.3}, "sites": [["Zr", "4a", 0, 0.2393, 0], ["Zr", "4a", 0.2169, 0.2518, 0.6483], ["P", "4a", 0.1085, 0.033, 0.8243], ["P", "4a", 0.2477, 0.3913, 0.3254], ["S", "4a", 0.4648, 0.1057, 0.8234], ["O", "4a", 0.0387, 0.1336, 0.853], ["O", "4a", 0.0355, 0.0635, 0.1614], ["O", "4a", 0.0579, 0.3274, 0.4793], ["O", "4a", 0.1487, 0.3231, 0.1654], ["O", "4a", 0.1763, 0.0676, 0.4838], ["O", "4a", 0.1766, 0.1316, 0.7917], ["O", "4a", 0.248, 0.3662, 0.4901], ["O", "4a", 0.2494, 0.4394, 0.7962], ["O", "4a", 0.3449, 0.3175, 0.3511], ["O", "4a", 0.3729, 0.1762, 0.8057], ["O", "4a", 0.4616, 0.0566, 0.348], ["O", "4a", 0.4633, 0.1311, 0.6653]], "relaxed_in": "r²SCAN", "starting_structure": "a calculated one from the Materials Project"}, "ground_state": {"method": "r²SCAN", "program": "dft", "energy_above_hull_meV_per_atom": 0, "magnetic_order": "none"}, "notes_on_the_results": {"notes": ["ε∞ is 2.78 and ε₀ is 8.12, and 1/ε∞ − 1/ε₀, as a mean over directions, is 0.236. The longitudinal polar modes that screen most lie between 48 and 157 meV. One mean stands for them only roughly.", "Electrons, at a point near k = (0.46, 0, −0.28): the conductivity mass is 10, and α uses ⟨√m⟩² = 7.5. Summed over the polar modes, α is 8.74, and with a mean phonon of 81 meV the length √(ħ/2mω) is 2.5 Å. The polaron is bound by 896 meV, and its mass is 650. With the band's anisotropy, the coupling adds to the polaron's mass, to first order, as α = 9.83 would in a round band. By direction and band, the masses run from about 3.2 to 17 or more, so one mass stands for them only roughly. The polaron's binding and mass are unsure, since so strongly coupled a carrier may well trap itself and hop, which a large polaron's model doesn't describe. Many carriers would lie further from the edge than the band was followed, so the conductivity mass and the polaron's mass are rough. None of these numbers for the electrons counts as a value, since in some directions their band turns back short of the energy at which its mass is fitted, so that the fitted masses jump from one direction to the next, and since in r²SCAN another valley at a point near k = (0, 0.38, 0), or a flat stretch of the band, lies within 0.05 eV of their edge, and the model leaves that out.", "Holes, at the zone-boundary point k = (1, 0, 0): the conductivity mass is 7.0, and α uses ⟨√m⟩² = 7.8. Summed over the polar modes, α is 8.90, and with a mean phonon of 81 meV the length √(ħ/2mω) is 2.4 Å. The polaron is bound by 921 meV, and its mass is 900. With the band's anisotropy, the coupling adds to the polaron's mass, to first order, as α = 13.21 would in a round band. By direction and band, the masses run from about 2.2 to 87 or more, so one mass stands for them only roughly. The polaron's binding and mass count as no value, since so strongly coupled a carrier may well trap itself and hop, which a large polaron's model doesn't describe. Many carriers would lie further from the edge than the band was followed, so the conductivity mass and the polaron's mass are rough.", "Each band within 0.12 eV of an edge is calculated out to 0.4 Å⁻¹ from it, and interpolated smoothly between the calculated directions. The conductivity mass is from the carriers' mean squared speed in those bands, by Boltzmann's weights. Their kT is set to two fifths of the phonons' energy, so that a parabolic band's current would be carried at that energy.", "For the coupling and the range of masses, a band is taken as a parabola in each direction, which understates α and the polaron's mass where it flattens further out. Where it doesn't reach the phonons' energy, the parabola is fitted where it comes nearest to that, and is rough. In the coupling, a split-off band counts by its Boltzmann factor at 300 K, or is left out if it's over 0.04 eV away and flat in some direction. A polaron's mass is the conductivity mass times the factor that Feynman's whole solution gives for the ellipsoid that best fits its band."]}, "run_times": {"this_property": ["r²SCAN DFPT Γ-point phonons, permittivity and Born charges with their ground state (34 atoms, 24 k-points, further k-points of its own for the field's response): 4.5 min on 16 vCPUs (Intel Xeon).", "r²SCAN single point with band energies, 6 runs (34 atoms, 24 k-points): from 13 s (bands at 9 k-points) to 2.4 min (bands at 196 k-points) on 16 vCPUs (Intel Xeon), summing to 5.1 min.", "Together these used 2.6 vCPU-hours."]}}